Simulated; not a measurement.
{"formula": "Y7ScO12", "space_group": "C2/c", "property": "refractive index and optical absorption", "method": {"name": "r²SCAN by independent particles, moved to HSE06's gap, without excitons, local fields, phonons or spin–orbit coupling", "program": "dft", "known_error": "In our tests on 54 crystals with direct gaps over 1.2 eV, it missed the refractive index measured below the gap by 3% on average, while Abbe numbers were about a quarter too high, and absorption near the edge was often only half the measured."}, "notes": ["The remaining notes are on the crystal's structure and ground state.", "The gap in r²SCAN is typically 20 to 30% too narrow, by our tests."], "values": {"refractive_index_at_long_wavelengths": 1.9, "electronic_permittivity": 3.62, "refractive_index_at_589_nm": 1.93, "birefringence_at_long_wavelengths": 0.002, "birefringence_at_589_nm": 0.003, "abbe_number": 43, "onset_of_direct_absorption_at_1_per_μm_eV": 5.59, "onset_above_band_gap_eV": 0.05, "onset_of_direct_absorption_at_10_per_μm_eV": 6.34, "direct_absorption_at_589_nm_per_μm": 0, "efficiency_of_an_ideal_solar_cell_0.5_μm_thick_by_direct_absorption_percent": 0.0}, "structure": {"cell": {"a": 14.833, "b": 10.518, "c": 10.51, "beta": 134.84}, "sites": [["Y", "4a", 0, 0, 0], ["Y", "4e", 0, 0.2203, 0.25], ["Y", "4e", 0, 0.7117, 0.25], ["Y", "8f", 0.216, 0.2514, 0.7176], ["Y", "8f", 0.2461, 0.4981, 0.5302], ["Sc", "4b", 0, 0.5, 0], ["O", "8f", 0.0903, 0.3738, 0.4571], ["O", "8f", 0.1003, 0.1314, 0.7436], ["O", "8f", 0.1262, 0.364, 0.0338], ["O", "8f", 0.1314, 0.1403, 0.2296], ["O", "8f", 0.1356, 0.41, 0.7628], ["O", "8f", 0.1408, 0.1008, 0.5104]], "relaxed_in": "r²SCAN", "starting_structure": "an ordered model of a disordered alloy, made by putting other elements into a structure from the Materials Project or the Crystallography Open Database and relaxing it with the learned potential PET-OMat"}, "ground_state": {"method": "r²SCAN", "program": "dft", "energy_above_hull_meV_per_atom": 14, "magnetic_order": "none"}, "notes_on_the_results": {"notes": ["Every transition is moved up by 1.01 eV, which makes the least direct gap 5.54 eV, as in HSE06. That is also its band gap.", "The transition across r²SCAN's least direct gap, at Γ, is allowed: its Kane energy 2|p|²/m is 1.95 eV, as a mean over polarisations. That is summed over the 3 transitions within about 0.03 eV of the lowest.", "The polarisations' onsets lie close together: their spread, from where one reaches 1 per μm to where all do, is 0.02 eV.", "Up to 13 eV, the mean ε₂, smoothed, has a peak of 5.6 at 10.9 eV.", "The onsets share the error of HSE06's gap. In our tests on crystals other than halides to which it gave 4 to 6 eV, HSE06 missed 14 measured band gaps by 0.4 eV on average, nearly always too narrow, and 28 edges of absorption by as much, either way."]}, "run_times": {"this_property": ["HSE06 single point with band energies (40 atoms, 2×2×2 k-mesh, bands at 3 k-points): 40 s on 16 vCPUs (AMD EPYC).", "r²SCAN single point with independent-particle optics, 2 runs (40 atoms, 3×3×3 k-mesh): 22 s (1 k-point for the optics, 157 empty bands) and 13 min (203 empty bands) on 16 vCPUs (AMD EPYC).", "Together these used 3.7 vCPU-hours."]}}